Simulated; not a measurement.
{"material": "Sb(0001) on N-ended TaN(10−12) (tungsten carbide structure)", "family": "metal films on conducting carbides and nitrides", "design": {"metal": "Sb(0001)", "substrate": "theta-TaN(10-12):N"}, "interface": "Sb(0001) on N-ended TaN(10−12) (tungsten carbide structure)", "metal_structure": "α-arsenic", "model": "A clean film on a clean face, at 0 K. It is strained to a common cell with at least six of its atoms to a layer, and never to a smaller one or a multiple of that, even where the two lattices match, so it usually meets the face at many different sites. The work of adhesion is the work to part them, or twice the metal's surface energy if that is less. The contact angle follows from it by the Young–Dupré equation.", "method": "r²SCAN+rVV10 with PAW at 450 eV, in the DFT code. The learned potential PET-MAD searched for the face's reconstruction and the film's placing, and DFT relaxed the lowest that it found, with the ceramic's lower half held and the film's outer layers rigid. There is no dipole correction. Each material's crystal and surface energy, and an insulator's band edges, were calculated once beforehand, and aren't among this design's timed runs.", "check_against_measurements": {"summary": "The work of adhesion was compared with published wetting, mostly read at second hand (Samsonov 1980, Xiao 1996, Nicholas 1998, Frage 2002, and others). Nearly all is of liquid drops, whose works were divided by 0.78, the median ratio of the liquids' measured tensions to the calculated surface energies. Only six pairs on these crystals were scored, too few for a verdict. Changes between Ag, Cu, Co and Ni on TiN were 0.89 J/m² off, against 1.68 for predicting none. The one change of substrate was 2.7 J/m² off, against a single doubtful angle for Co on ZrN, so the least change is supported only for a change of metal. On TiN and TiC, Ag, Cu, Co and Sn came out 0.5 to 1.2 J/m² too high. Pairs that reacted in the laboratory or were disputed were left out, though some are allowed here, such as Co on TiC. The angle was not scored, and the height is unchecked. Those six are all on the rock salt structure. Two that were found later, Cu on Mo₂C and Ag on Ti₂SnC, were missed by 0.1 and 0.2 J/m². The second was calculated to wet fully, so its value is just twice silver's surface energy. The other structures are unchecked, as are films of Sb, Bi and compounds.", "properties": {"work of adhesion": {"bar": "missed, with an error in a change of 1.30 J/m² where at most 0.45 was allowed, on 4 independent changes where 8 were needed", "least_change_taken_as_resolved": "1.5 J/m²"}}}, "known_limit": "The work to part is the strained film's, while the metal's surface energy is the unstrained one. The contact angle, the cap on the work of adhesion and any interface energy therefore mix the two, and may be biased where the strain changes the film's area by over 5%, as it does in this cell. The size of that bias wasn't calculated.", "warnings": ["This face's ending names its highest atoms, or an ionic crystal's highest cation, which needn't make up its whole outer plane."], "work_of_adhesion_J_per_m2": 0.56, "work_to_part_J_per_m2": 0.56, "work_to_part_before_sides_relax_J_per_m2": 0.71, "work_to_part_by_PET_MAD_J_per_m2": 0.32, "given_back_as_sides_relax_J_per_m2": {"film": 0.06, "ceramic": 0.09}, "contact_angle_degrees": 31, "metal_surface_energy_J_per_m2": 0.3, "ceramic_surface_energy_mean_of_both_faces_J_per_m2": 3.75, "first_layer_above_highest_ceramic_atom_angstrom": 2.03, "first_layer_to_nearest_ceramic_atom": {"Sb–N": {"least_angstrom": 2.46, "mean_angstrom": 2.89, "film_atoms": 6, "film_atoms_near_the_least": 4, "near_means_within_angstrom": 0.35}, "Sb–Ta": {"least_angstrom": 3.03, "mean_angstrom": 3.33, "film_atoms": 6, "film_atoms_near_the_least": 4, "near_means_within_angstrom": 0.35}}, "in_the_top_angstrom_of_a_cell_of_the_bare_face": "1 N and 1 Ta", "area_angstrom2": 102.6, "film_principal_strains": [0.0616, -0.0073], "angle_as_laid_between_film_shortest_in_plane_bond_and_face_shortest_repeat_degrees": 0.0, "k_mesh": [3, 2, 1], "crystals": ["TaN is indexed in P-6m2, with a = 2.930 Å, c = 2.880 Å, as DFT relaxed it. It started from the Crystallography Open Database's entry 1538016, which PET-MAD relaxed first.", "Sb is indexed in R-3m, with a = 4.328 Å, c = 11.344 Å, as DFT relaxed it. It started from the Crystallography Open Database's entry 9009655, which PET-MAD relaxed first."], "structure_relaxed_by_PET_MAD": {"cell_angstrom": [[-3.944, 7.855, 0.0], [-11.744, -2.618, 0.0], [0.0, 0.0, 30.363]], "elements": ["N", "N", "N", "N", "N", "N", "Ta", "Ta", "Ta", "Ta", "Ta", "Ta", "N", "N", "N", "N", "N", "N", "Ta", "Ta", "Ta", "Ta", "Ta", "Ta", "N", "N", "N", "N", "N", "N", "Ta", "Ta", "Ta", "Ta", "Ta", "Ta", "N", "N", "N", "N", "N", "N", "Ta", "Ta", "Ta", "Ta", "Ta", "Ta", "N", "N", "N", "N", "N", "N", "Ta", "Ta", "Ta", "Ta", "Ta", "Ta", "N", "N", "N", "N", "N", "N", "Ta", "Ta", "Ta", "Ta", "Ta", "Ta", "N", "N", "N", "N", "N", "N", "Ta", "Ta", "Ta", "Ta", "Ta", "Ta", "Sb", "Sb", "Sb", "Sb", "Sb", "Sb", "Sb", "Sb", "Sb", "Sb", "Sb", "Sb", "Sb", "Sb", "Sb", "Sb", "Sb", "Sb", "Sb", "Sb", "Sb", "Sb", "Sb", "Sb", "Sb", "Sb", "Sb", "Sb", "Sb", "Sb", "Sb", "Sb", "Sb", "Sb", "Sb", "Sb"], "positions_angstrom": [[-2.277, 3.728, 13.53], [-1.005, 1.177, 13.535], [-7.589, 1.098, 13.586], [-3.654, 6.355, 13.581], [-10.164, 6.392, 13.555], [-8.952, 3.719, 13.649], [-10.583, 4.555, 12.929], [-9.272, 1.899, 12.931], [-3.984, 4.542, 12.932], [-7.916, -0.704, 12.902], [-2.668, 1.937, 12.858], [-5.307, 7.178, 12.937], [-11.088, 0.991, 12.329], [-9.761, -1.621, 12.354], [-4.538, 1.007, 12.378], [-12.401, 3.605, 12.336], [-7.17, 6.231, 12.383], [-5.865, 3.618, 12.388], [-12.993, 1.676, 11.747], [-11.673, -0.949, 11.751], [-6.475, 1.674, 11.787], [-14.32, 4.284, 11.764], [-5.149, -0.947, 11.785], [-7.795, 4.285, 11.782], [-9.781, 3.282, 11.198], [-8.468, 0.664, 11.182], [-3.253, 3.278, 11.168], [-11.104, 5.902, 11.178], [-1.944, 0.67, 11.168], [-4.566, 5.901, 11.182], [-11.715, 3.956, 10.37], [-10.396, 1.337, 10.363], [-5.192, 3.954, 10.391], [-9.086, -1.286, 10.37], [-3.881, 1.333, 10.368], [-6.501, 6.567, 10.389], [-12.351, 0.354, 9.994], [-11.038, -2.269, 10.009], [-5.826, 0.355, 10.016], [-13.672, 2.974, 10.003], [-8.454, 5.588, 10.021], [-7.14, 2.973, 10.026], [-9.07, 3.642, 9.161], [-7.755, 1.024, 9.161], [-2.541, 3.642, 9.161], [-10.385, 6.26, 9.161], [-1.226, 1.024, 9.161], [-3.856, 6.26, 9.161], [-11.011, 2.667, 8.696], [-9.696, 0.049, 8.696], [-4.482, 2.667, 8.696], [-12.325, 5.286, 8.696], [-3.167, 0.049, 8.696], [-5.796, 5.286, 8.696], [-12.96, 3.328, 7.897], [-11.645, 0.71, 7.897], [-6.431, 3.328, 7.897], [-10.33, -1.909, 7.897], [-5.116, 0.71, 7.897], [-7.745, 5.946, 7.897], [-8.375, 2.351, 7.48], [-7.06, -0.267, 7.48], [-1.846, 2.351, 7.48], [-9.689, 4.969, 7.48], [-4.475, 7.588, 7.48], [-3.16, 4.969, 7.48], [-10.335, 3.007, 6.587], [-9.02, 0.388, 6.587], [-3.806, 3.007, 6.587], [-11.649, 5.625, 6.587], [-2.491, 0.388, 6.587], [-5.12, 5.625, 6.587], [-12.303, 2.019, 6.297], [-10.989, -0.6, 6.297], [-5.774, 2.019, 6.297], [-13.618, 4.637, 6.297], [-4.459, -0.6, 6.297], [-7.089, 4.637, 6.297], [-14.266, 2.67, 5.5], [-12.951, 0.052, 5.5], [-7.737, 2.67, 5.5], [-11.637, -2.566, 5.5], [-6.422, 0.052, 5.5], [-9.052, 5.289, 5.5], [-5.417, 7.759, 15.922], [-9.756, 8.384, 15.776], [-14.241, 8.896, 15.693], [-7.478, 11.902, 15.92], [-11.651, 12.318, 15.765], [-12.138, 4.922, 15.601], [-7.49, 9.349, 17.337], [-11.899, 9.817, 17.254], [-16.574, 10.243, 17.012], [-9.473, 13.247, 17.563], [-9.883, 5.86, 17.239], [-14.561, 6.26, 16.924], [-3.001, 6.324, 19.572], [-7.573, 6.761, 19.572], [-12.145, 7.197, 19.572], [-4.973, 10.252, 19.572], [-9.545, 10.688, 19.572], [-14.117, 11.125, 19.572], [-5.182, 7.779, 21.082], [-9.754, 8.215, 21.082], [-14.326, 8.652, 21.082], [-7.154, 11.706, 21.082], [-11.726, 12.143, 21.082], [-12.354, 4.724, 21.082], [-7.364, 9.234, 23.353], [-11.936, 9.67, 23.353], [-16.508, 10.106, 23.353], [-9.336, 13.161, 23.353], [-9.964, 5.743, 23.353], [-14.536, 6.179, 23.353], [-3.001, 6.324, 24.863], [-7.573, 6.761, 24.863], [-12.145, 7.197, 24.863], [-4.973, 10.252, 24.863], [-9.545, 10.688, 24.863], [-14.117, 11.125, 24.863]]}, "structure_relaxed_by_DFT": {"cell_angstrom": [[-3.944, 7.855, 0.0], [-11.744, -2.618, 0.0], [0.0, 0.0, 30.363]], "elements": ["N", "N", "N", "N", "N", "N", "Ta", "Ta", "Ta", "Ta", "Ta", "Ta", "N", "N", "N", "N", "N", "N", "Ta", "Ta", "Ta", "Ta", "Ta", "Ta", "N", "N", "N", "N", "N", "N", "Ta", "Ta", "Ta", "Ta", "Ta", "Ta", "N", "N", "N", "N", "N", "N", "Ta", "Ta", "Ta", "Ta", "Ta", "Ta", "N", "N", "N", "N", "N", "N", "Ta", "Ta", "Ta", "Ta", "Ta", "Ta", "N", "N", "N", "N", "N", "N", "Ta", "Ta", "Ta", "Ta", "Ta", "Ta", "N", "N", "N", "N", "N", "N", "Ta", "Ta", "Ta", "Ta", "Ta", "Ta", "Sb", "Sb", "Sb", "Sb", "Sb", "Sb", "Sb", "Sb", "Sb", "Sb", "Sb", "Sb", "Sb", "Sb", "Sb", "Sb", "Sb", "Sb", "Sb", "Sb", "Sb", "Sb", "Sb", "Sb", "Sb", "Sb", "Sb", "Sb", "Sb", "Sb", "Sb", "Sb", "Sb", "Sb", "Sb", "Sb"], "positions_angstrom": [[-2.295, 3.727, 13.544], [-1.03, 1.163, 13.56], [-7.622, 1.068, 13.633], [-3.69, 6.334, 13.642], [-10.18, 6.388, 13.57], [-9.012, 3.692, 13.713], [-10.559, 4.564, 12.919], [-9.247, 1.91, 12.924], [-3.964, 4.556, 12.933], [-7.889, -0.694, 12.872], [-2.641, 1.951, 12.843], [-5.285, 7.183, 12.937], [-11.073, 1.0, 12.324], [-9.762, -1.617, 12.351], [-4.521, 1.009, 12.368], [-12.389, 3.611, 12.343], [-7.155, 6.244, 12.375], [-5.848, 3.623, 12.381], [-12.981, 1.678, 11.731], [-11.669, -0.948, 11.733], [-6.46, 1.679, 11.761], [-14.306, 4.292, 11.741], [-5.141, -0.944, 11.765], [-7.767, 4.296, 11.75], [-9.779, 3.29, 11.188], [-8.462, 0.663, 11.162], [-3.243, 3.278, 11.146], [-11.099, 5.906, 11.154], [-1.937, 0.678, 11.148], [-4.561, 5.904, 11.175], [-11.708, 3.959, 10.373], [-10.387, 1.341, 10.37], [-5.184, 3.956, 10.389], [-9.082, -1.284, 10.366], [-3.872, 1.338, 10.366], [-6.491, 6.569, 10.387], [-12.342, 0.36, 9.996], [-11.03, -2.262, 10.005], [-5.817, 0.359, 10.012], [-13.659, 2.979, 10.003], [-8.44, 5.593, 10.014], [-7.13, 2.979, 10.017], [-9.07, 3.642, 9.161], [-7.755, 1.024, 9.161], [-2.541, 3.642, 9.161], [-10.385, 6.26, 9.161], [-1.226, 1.024, 9.161], [-3.856, 6.26, 9.161], [-11.011, 2.667, 8.696], [-9.696, 0.049, 8.696], [-4.482, 2.667, 8.696], [-12.325, 5.286, 8.696], [-3.167, 0.049, 8.696], [-5.796, 5.286, 8.696], [-12.96, 3.328, 7.897], [-11.645, 0.71, 7.897], [-6.431, 3.328, 7.897], [-10.33, -1.909, 7.897], [-5.116, 0.71, 7.897], [-7.745, 5.946, 7.897], [-8.375, 2.351, 7.48], [-7.06, -0.267, 7.48], [-1.846, 2.351, 7.48], [-9.689, 4.969, 7.48], [-4.475, 7.588, 7.48], [-3.16, 4.969, 7.48], [-10.335, 3.007, 6.587], [-9.02, 0.388, 6.587], [-3.806, 3.007, 6.587], [-11.649, 5.625, 6.587], [-2.491, 0.388, 6.587], [-5.12, 5.625, 6.587], [-12.303, 2.019, 6.297], [-10.989, -0.6, 6.297], [-5.774, 2.019, 6.297], [-13.618, 4.637, 6.297], [-4.459, -0.6, 6.297], [-7.089, 4.637, 6.297], [-14.266, 2.67, 5.5], [-12.951, 0.052, 5.5], [-7.737, 2.67, 5.5], [-11.637, -2.566, 5.5], [-6.422, 0.052, 5.5], [-9.052, 5.289, 5.5], [-5.412, 7.695, 15.918], [-9.805, 8.366, 15.712], [-14.354, 8.865, 15.653], [-7.501, 11.862, 15.909], [-11.74, 12.298, 15.71], [-12.297, 4.874, 15.565], [-7.5, 9.297, 17.302], [-11.982, 9.79, 17.198], [-16.635, 10.224, 17.024], [-9.506, 13.196, 17.561], [-10.005, 5.833, 17.175], [-14.617, 6.274, 16.97], [-3.03, 6.305, 19.493], [-7.602, 6.741, 19.493], [-12.174, 7.178, 19.493], [-5.002, 10.232, 19.493], [-9.574, 10.669, 19.493], [-14.146, 11.105, 19.493], [-5.212, 7.759, 21.003], [-9.784, 8.196, 21.003], [-14.356, 8.632, 21.003], [-7.184, 11.687, 21.003], [-11.756, 12.123, 21.003], [-12.383, 4.705, 21.003], [-7.393, 9.214, 23.274], [-11.965, 9.65, 23.274], [-16.537, 10.087, 23.274], [-9.365, 13.142, 23.274], [-9.993, 5.723, 23.274], [-14.565, 6.159, 23.274], [-3.03, 6.305, 24.784], [-7.602, 6.741, 24.784], [-12.174, 7.178, 24.784], [-5.002, 10.232, 24.784], [-9.574, 10.669, 24.784], [-14.146, 11.105, 24.784]]}, "run_times": ["search of a film's placings with PET-MAD (120 atoms): 90 s on 16 vCPUs (AMD EPYC).", "r²SCAN+rVV10 relaxation of a slab, 5 runs (36 to 120 atoms): 27 to 322 s each on 16 vCPUs (AMD EPYC)."]}